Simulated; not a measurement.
{"title": "the first reaction of F₂ near the Ge–Ge chain bond of (*Ge)(*GeH)₂GeF, on Ge(110), with one H on each top Ge atom", "sort": "an etchant's first reaction at a bond", "process": "chemical etching, by neutral molecules or atoms in a vacuum, with no ions, light or solvent", "equation": "the surface + F₂(g) → F (on its neighbour Ge57) + F (on the site's own Ge49), with the surface's Ge49–Ge57 (the named bond) parted", "notation": "A star marks an atom that is bound to the rest of the solid, a dot a dangling bond, and (g) one molecule or atom in the gas.", "surface": "Ge(110), with one H on each top Ge atom. On the reacting Ge atom, F took the place of H.", "molecules": ["F₂, fluorine"], "method": {"slab": "The slab was cut from the bulk crystal, with 5 atomic layers and an H-capped back. The lowest layer and its H are held. For this record DFT relaxed all but the 24 held atoms of the slab's 84 (Ge₆₀H₂₃F), in a periodic cell of 12.00 by 11.31 Å at 90° (1.36 nm²) that is 25 Å high. The cell's sides and the held atoms' places were set beforehand, with our DFT code, another plane-wave PAW code.", "dft": "Plane-wave PAW DFT in VASP 6.6.1, with a cutoff of 500 eV, a 2×2 mesh of k-points shifted from Γ by 0.5 and 0.5 of a step, Gaussian smearing of 0.01 eV and a dipole correction. Each gas is one molecule in a box, at the same cutoff. The PAW datasets are VASP's F_GW_new, Ge_GW, Ge_d and H_GW, whose projectors are applied in real space on slabs. Of an element's two, the one with the d shell as valence is for its atoms in the bonds that the search named, those that leave, those bound to N, O or F before the step, and a gas's. Structures were converged on r²SCAN+rVV10's own forces, to 0.03 eV/Å unless a doubt says otherwise, by our optimiser, in which a learned potential only chooses the next point. Each energy is then a single point from a fresh start, with its total moment held at a whole number. Where a closed shell on a slab had orbitals that polarise easily, or a narrow gap, a start with opposed moments was tried too, and a triplet if that won, if the gap was narrow or, in r²SCAN+rVV10, if one atom had filled and empty levels close together. A molecule with a small gap was tried at other total moments. Other methods began from r²SCAN+rVV10's moments, and on a slab kept an open shell's total. The lowest state is given, and that search can miss a lower one. The values in HSE06-D3(BJ), rev-vdW-DF2 and RPBE are such single points on r²SCAN+rVV10's structures, and not those methods' own minima or saddles. RPBE has no dispersion term, so can put a state that dispersion binds, as it does a large adsorbed molecule, far too high. Short launches in RPBE start each run, seed its spins, and print the charges of r²SCAN+rVV10's orbitals, which they then hold still. Their energies and forces, of which VASP can warn, aren't used. HSE06's exact exchange is on VASP's coarser grid (PRECFOCK = Fast), which by an estimate puts about 1% of such cases off by 0.02 to 0.05 eV, or over 10% of a small value.", "search": "Paths were searched with the potential PET-MAD (PET-MAD-S 1.6, learned from r²SCAN without spin), with D3(BJ) added. From 5 choices of reacting atoms it relaxed 80 poses with the bonds half made, tried to climb from 16 of them to saddles, and drove the bonds from 10 other starts, and found 10 paths, repeats included. The choices were of these sorts: end on; side on. One of the lowest paths was then tried in DFT. A lower path, or another reaction altogether, may exist. Any barrier between the gas and the path's start wasn't searched for in DFT. Beside those counts, a second search from 35 new starts, with another learned potential, offered DFT no further path. Paths that begin after some other reaction were refused.", "zero_point_terms": "They are harmonic, from the vibrations of 12 atoms at and around the reacting bonds, with all the others held. DFT's are from central differences of 0.03 Å, which soften the turning of an X–H, so that a free H₂'s or HF's reads up to about 200i cm⁻¹. "}, "known_errors": ["Where 17 saddles from the same search were set against experiments, mostly for small molecules on silicon and metals, r²SCAN+rVV10's energy from the gas was off by 0.38 eV on average (70% of their mean size), and too low in 16. Against seven measured activation energies of eliminations from silanes, halodisilanes and germanes in the gas, r²SCAN+rVV10 with zero-point terms was off by 0.18 eV on average (8%), and missed our mark on the changes between like reactions (0.28 eV off, or about 100% of their mean size). On those molecules ωB97M-V (7%) and CCSD(T) (5%) met our marks. The highest step of one atom's removal didn't predict the measured activation energies of eight whole etches of Si and SiO₂, and missed our mark. Three of those, all by halogens or their atoms, had a stage for which no path to a stable product was found, and the other five were off by 0.8 eV on average (about 80%). These checks, and any counts of repeated searches, are from calculations in our DFT code, another code. The quickest 26 of 28 steps that were searched afresh in both codes had the same sort of outcome, though in one a search found only a part of the path. Their r²SCAN+rVV10 barriers and other energies differed by a mean 0.018 eV (under 2%), and by at most 0.05 eV but for two reaction energies (0.13 and 0.28 eV), whose searches probably found different products. The other 2 weren't compared.", "In a random 44 steps with a whole barrier, a harder search from another seed moved that by a mean 0.04 eV (3%), and lowered no highest saddle by over 0.05 eV, but in two it found only a barrier 0.3 or 0.5 eV (5 or 48%) higher. Of eight with a partial or stray path, it lowered one by 1.05 eV (75% of those barriers' mean). Of 11 with no barrier, it gave a saddle in one. ", "Energies are electronic ones, extrapolated to no smearing, with no zero-point, thermal or entropy terms and no spin–orbit coupling. They hold for this slab and coverage, and the slab's size wasn't varied for this case.", "Only this bond was searched, so the etchant may react more easily at another. "], "doubts": ["Some of these results are doubtful; see the notes after them."], "reacting_bonds": {"mechanism_searched": "A search for the cleavage of just this bond found no path from the whole etchant and surface. So this one asked only for one F–F bond's parting beside it, and the equation tells what followed. A further try then did find a path for that cleavage, which has a record of its own.", "how_the_search_began": "side on", "bonds_to_break": ["F85–F86"], "pairs_that_the_search_drew_together": ["Ge49–F85", "Ge55–F86"], "bonds_free_to_break_or_stay": ["Ge49–Ge55"]}, "outcome": "No barrier was found along this path. DFT followed it downhill to the reacted state. It starts 0.14 eV below the reactants apart, with the gas's nearest atom 2.8 Å from one of the surface's.", "values": [{"quantity": "barrier from the path's start to its end", "definition": "No saddle was found, in r²SCAN+rVV10. The other methods didn't test that.", "eV": {"r²SCAN+rVV10": 0.0}}, {"quantity": "reaction energy", "definition": "The energy of the path's end less that of the reactants apart. It's negative where the step releases energy. The product is the minimum in which this path ends, and may not be the lowest.", "eV": {"r²SCAN+rVV10": -5.72, "HSE06-D3(BJ)": -5.46, "rev-vdW-DF2": -5.37, "RPBE": -4.69}, "agreement": "The slab's 3 methods with dispersion agree on the sign, and span 0.35 eV, or 6% of r²SCAN+rVV10's value. RPBE, without dispersion, has the same sign as r²SCAN+rVV10.", "zero_point_term_to_add_eV": {"r²SCAN+rVV10": 0.07}}], "states": {"about": "All of these are r²SCAN+rVV10's, unless a key names another method. An atom's number is its place in the cell, and a bonded neighbour is any atom within about 1.3 times the sum of the covalent radii, which at a saddle can be a mere contact. Energies count from the surface before the step, with any arriving gas far away. Stiff vibrations are the harmonic ones above 1300 cm⁻¹, of the atoms around the reacting bonds alone. A slab's gap and edges are those of the whole thin slab at its k-points, surface states and underside included, so they aren't the material's own. Those points omit Γ, so they can overstate even the slab's gap, and serve only to compare states. Where a molecule has no bound empty level, its LUMO is a state of its box. The dipole is the whole cell's, and is positive where its positive end is on top. Bader's charges are left out where their basins were doubtful, and on a slab with covalent bonds between like atoms, where their signs can mislead. Hirshfeld's are on another scale, and are usually several times smaller. ", "in_order": [{"state": "the surface before the step", "is": "a minimum", "lengths_Å": {"Ge49–Ge55": 2.44}, "stiff_vibrations_per_cm": [2047, 2050, 2076], "bonded_neighbours_Å": {"Ge49": "F84 1.78, Ge45 2.44, Ge57 2.44, Ge55 2.44", "Ge55": "H78 1.54, Ge53 2.43, Ge49 2.44, Ge38 2.44"}, "hirshfeld_charges_e": {"Ge49": 0.18, "Ge55": 0.06}, "gap_eV": {"r²SCAN+rVV10": 2.13, "HSE06-D3(BJ)": 2.47}, "band_edges_from_the_vacuum_eV": {"r²SCAN+rVV10": {"highest_filled": -5.18, "lowest_empty": -3.05}, "HSE06-D3(BJ)": {"highest_filled": -5.35, "lowest_empty": -2.88}}, "dipole_e_Å": -0.17}, {"state": "the arriving gas", "is": "a molecule of F₂", "lengths_Å": {"F85–F86": 1.4}, "bonded_neighbours_Å": {"F85": "F86 1.40", "F86": "F85 1.40"}, "hirshfeld_charges_e": {"F85": 0.0, "F86": 0.0}, "homo_lumo_gap_eV": {"r²SCAN+rVV10": 4.66, "HSE06-D3(BJ)": 7.13}}, {"state": "the path's start", "is": "no minimum, but the point from which DFT's free relaxation began, as the potential's search placed it", "energy_eV": -0.14, "lengths_Å": {"F85–F86": 1.46, "Ge49–F85": 3.53, "Ge55–F86": 3.56, "Ge49–Ge55": 2.44}}, {"state": "the path's end", "is": "a minimum", "energy_eV": -5.72, "lengths_Å": {"F85–F86": 2.55, "Ge49–F85": 1.76, "Ge55–F86": 3.02, "Ge49–Ge55": 2.44}, "stiff_vibrations_per_cm": [2079, 2085, 2098], "bonded_neighbours_Å": {"Ge49": "F85 1.76, F84 1.77, Ge55 2.44, Ge45 2.45", "Ge55": "H78 1.53, Ge53 2.44, Ge49 2.44, Ge38 2.45", "F85": "Ge49 1.76", "F86": "Ge57 1.79"}, "hirshfeld_charges_e": {"Ge49": 0.34, "Ge55": 0.08, "F85": -0.22, "F86": -0.22}, "gap_eV": {"r²SCAN+rVV10": 2.05, "HSE06-D3(BJ)": 2.41}, "dipole_e_Å": -0.28, "other_bonds_since_the_reactants": "Ge57–F86 formed, and Ge49–Ge57 parted"}]}, "structures": {"about": "Positions in Å of the reacting groups and the atoms that hold them, with the vacuum along +z. The minima and saddles are r²SCAN+rVV10's. The slab is periodic in its plane, so two bonded atoms may be printed a cell apart.", "the path's start": "Ge38 4.00 4.24 13.24; Ge45 6.00 0.00 13.20; Ge49 5.99 1.47 15.14; Ge53 1.99 1.42 15.24; Ge55 3.97 2.83 15.23; Ge57 8.02 2.82 15.24; H78 3.98 3.75 16.46; F84 6.01 0.31 16.48; F85 5.65 2.66 18.44; F86 4.39 1.95 18.66", "the path's end": "Ge38 4.03 4.23 13.25; Ge45 5.97 -0.08 13.19; Ge49 5.60 1.06 15.32; Ge53 1.98 1.45 15.23; Ge55 3.96 2.87 15.28; Ge57 8.45 3.32 15.34; H78 3.98 3.76 16.53; F84 4.64 -0.08 16.26; F85 7.07 0.80 16.25; F86 6.83 3.33 16.09"}, "notes_on_the_results": {"doubts": ["By the path's end, Ge49–Ge57 parted too. The search didn't ask for that, and the energies include it."]}, "run_times": ["search for the step's paths with the learned potential PET-MAD and D3(BJ), 2 runs (86 atoms): 748 to 4,050 s each on 16 vCPUs (AMD EPYC, Intel Xeon).", "starts for a second search with the learned potential PET-MAD and D3(BJ), 2 runs (86 atoms): 147 to 400 s each on 8 vCPUs (AMD EPYC).", "searches for saddles and their ends with a learned potential, and not DFT, 2 runs (86 atoms): 131 to 398 s each on one shared H100.", "search for the lowest product with the learned potential PET-MAD and D3(BJ) (86 atoms): 211 s on 16 vCPUs (AMD EPYC).", "search for open lines to the bond with the learned potential PET-MAD and D3(BJ) (86 atoms): 516 s on 16 vCPUs (AMD EPYC).", "first guesses at the step's saddles with the learned potential PET-MAD and D3(BJ) (86 atoms): 141 s on 16 vCPUs (AMD EPYC).", "relaxations with a learned potential, and not DFT (86 atoms): 55 s on one shared H100.", "checks of the proposed structures with the learned potential PET-MAD and D3(BJ) (86 atoms): 15 s on 8 vCPUs (Intel Xeon).", "search for an intact product with the learned potential PET-MAD and D3(BJ) (86 atoms): 215 s on 16 vCPUs (AMD EPYC).", "single points of a molecule or a capped cluster in HSE06-D3(BJ), ωB97M-V, r²SCAN+rVV10, in a triple-zeta basis, in PySCF, 2 runs (20 to 22 atoms): 217 to 252 s each on 16 vCPUs (AMD EPYC).", "single points of a molecule or a capped cluster in HSE06-D3(BJ), ωB97M-V, r²SCAN+rVV10, in a triple-zeta basis, in PySCF (2 atoms): 13 s on 8 vCPUs (AMD EPYC)."]}